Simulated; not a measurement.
{"material": "amorphous Zr₀.₇Ti₀.₃O₁.₇₁N₀.₁₉ on 4H-SiC", "family": "amorphous insulators on GaN and silicon carbide", "design": {"channel": "4H-SiC", "host": "Zr", "guest": "Ti", "share": 0.3, "nitrogen": 0.1}, "what": "one periodic stack of amorphous Zr₀.₇Ti₀.₃O₁.₇₁N₀.₁₉ and 4H-SiC(0001), with two interfaces", "formula": "Ti10Zr23C120H24N8O66Si120", "method": "Quenched from the melt with the learned potential PET-MAD, and partly relaxed in r²SCAN with the channel's inner planes held. The barriers use this stack's line-up, HSE06 edges for the channel, and dielectric-dependent PBE0 edges for the vibrating glass. The channel is two mirrored halves, whose backs are capped with hydrogen and face each other across a gap.", "check_against_measurements": {"summary": "Barriers for holes were compared with 18 photoemission values from three groups, mostly of simple oxides on GaN. A change of insulator within one group's values was 0.63 eV off, against 1.03 eV for predicting no change, but among the metal oxides alone it was hardly better than predicting no change. Barriers for electrons failed the same check (1.6 eV off, no better than no change), and oxynitrides, the interface's own dipole and the other properties are unchecked.", "properties": {"barrier for holes": {"bar": "missed, with an error in a change of 0.63 eV, where 0.5 was allowed and predicting no change gives 1.03", "least_change_taken_as_resolved": "0.65 eV"}}, "failed": {"barrier for electrons": "an error in a change of 1.63 eV, against a bar of 0.50 and 1.60 for predicting no change"}}, "known_limit": "Against 12 measured cases on GaN and SiC, ten of this method's conduction edges were within about 0.8 eV, as often high as low. MgO's was about 3 eV too low, and that of an oxide of Al and Ti 1.5 eV too high. So a change in the barrier for electrons between insulators was no better than predicting none.", "caveats": ["By our own rule, a cell is partly crystallised if its cations' strongest Bragg peak is over half a perfect crystal's. Glassy ones have 0.15 to 0.4 of it, and some lie between.", "The hybrid's gaps of these glasses can miss those of real films by about 2 eV either way. Silica's is 9.9 eV against a measured 8.9 (Afanas'ev and Stesmans, 2000), and MgO's barriers on GaN are 2.3 eV for holes and 0.1 for electrons, against a measured 1.2 and 2.8 (Supardan and colleagues, 2019)."], "quench_ps": 13.8, "partly_crystallised": false, "strongest_bragg_peak_of_the_cations": 0.31, "barriers_ev": {"electrons": -0.383, "holes": 1.695}, "r2scan_gap_at_one_k_point_ev": 1.763, "largest_force_left_ev_angstrom": 0.092, "structure_from_learned_potential": {"lattice_angstrom": [[9.228, 5.328, 0.0], [-9.228, 5.328, 0.0], [0.0, 0.0, 43.786]], "sites_fractional": [["Si", 0.9965, 0.5022, 0.6275], ["Si", 0.171, 0.8353, 0.6265], ["Si", 0.0013, 0.0028, 0.6252], ["Si", 0.1691, 0.3333, 0.624], ["Si", 0.3337, 0.6651, 0.6247], ["Si", 0.3375, 0.1719, 0.6273], ["Si", 0.5027, 0.503, 0.6273], ["Si", 0.6699, 0.8367, 0.6261], ["Si", 0.5027, 0.0005, 0.6247], ["Si", 0.6669, 0.3334, 0.6257], ["Si", 0.8338, 0.6682, 0.6247], ["Si", 0.8349, 0.1699, 0.6248], ["C", 0.166, 0.6671, 0.6119], ["C", 0.335, 0.0024, 0.6124], ["C", 0.1688, 0.1663, 0.6114], ["C", 0.3355, 0.5009, 0.6109], ["C", 0.5015, 0.8325, 0.6114], ["C", 0.502, 0.3355, 0.6117], ["C", 0.6685, 0.6703, 0.6118], ["C", 0.835, 0.0029, 0.6109], ["C", 0.6681, 0.1674, 0.6111], ["C", 0.8329, 0.5008, 0.6114], ["C", 0.0039, 0.8362, 0.6121], ["C", 0.0009, 0.3371, 0.6118], ["Si", 0.166, 0.6665, 0.5686], ["Si", 0.3333, 0.0006, 0.5688], ["Si", 0.1673, 0.1664, 0.5683], ["Si", 0.334, 0.5002, 0.5682], ["Si", 0.5004, 0.8328, 0.5683], ["Si", 0.5002, 0.3337, 0.5688], ["Si", 0.6665, 0.6671, 0.5686], ["Si", 0.8335, 0.0004, 0.5681], ["Si", 0.6668, 0.1668, 0.5681], ["Si", 0.8332, 0.4999, 0.5684], ["Si", 0.0011, 0.834, 0.5685], ["Si", 0.9999, 0.3344, 0.5685], ["C", 0.1667, 0.5, 0.5541], ["C", 0.3333, 0.8333, 0.5541], ["C", 0.1667, 1.0, 0.5541], ["C", 0.3333, 0.3333, 0.5541], ["C", 0.5, 0.6667, 0.5541], ["C", 0.5, 0.1667, 0.5541], ["C", 0.6667, 0.5, 0.5541], ["C", 0.8333, 0.8333, 0.5541], ["C", 0.6667, 1.0, 0.5541], ["C", 0.8333, 0.3333, 0.5541], ["C", 0.0, 0.6667, 0.5541], ["C", 0.0, 0.1667, 0.5541], ["Si", 0.1667, 0.5, 0.5109], ["Si", 0.3333, 0.8333, 0.5109], ["Si", 0.1667, 1.0, 0.5109], ["Si", 0.3333, 0.3333, 0.5109], ["Si", 0.5, 0.6667, 0.5109], ["Si", 0.5, 0.1667, 0.5109], ["Si", 0.6667, 0.5, 0.5109], ["Si", 0.8333, 0.8333, 0.5109], ["Si", 0.6667, 1.0, 0.5109], ["Si", 0.8333, 0.3333, 0.5109], ["Si", 0.0, 0.6667, 0.5109], ["Si", 0.0, 0.1667, 0.5109], ["C", 0.1667, 0.6667, 0.4965], ["C", 0.3333, 0.0, 0.4965], ["C", 0.1667, 0.1667, 0.4965], ["C", 0.3333, 0.5, 0.4965], ["C", 0.5, 0.8333, 0.4965], ["C", 0.5, 0.3333, 0.4965], ["C", 0.6667, 0.6667, 0.4965], ["C", 0.8333, 0.0, 0.4965], ["C", 0.6667, 0.1667, 0.4965], ["C", 0.8333, 0.5, 0.4965], ["C", 0.0, 0.8333, 0.4965], ["C", 0.0, 0.3333, 0.4965], ["Si", 0.1667, 0.6667, 0.4533], ["Si", 0.3333, 0.0, 0.4533], ["Si", 0.1667, 0.1667, 0.4533], ["Si", 0.3333, 0.5, 0.4533], ["Si", 0.5, 0.8333, 0.4533], ["Si", 0.5, 0.3333, 0.4533], ["Si", 0.6667, 0.6667, 0.4533], ["Si", 0.8333, 0.0, 0.4533], ["Si", 0.6667, 0.1667, 0.4533], ["Si", 0.8333, 0.5, 0.4533], ["Si", 0.0, 0.8333, 0.4533], ["Si", 0.0, 0.3333, 0.4533], ["C", 1.0, 0.5, 0.4391], ["C", 0.1667, 0.8333, 0.4391], ["C", 0.0, 0.0, 0.4391], ["C", 0.1667, 0.3333, 0.4391], ["C", 0.3333, 0.6667, 0.4391], ["C", 0.3333, 0.1667, 0.4391], ["C", 0.5, 0.5, 0.4391], ["C", 0.6667, 0.8333, 0.4391], ["C", 0.5, 1.0, 0.4391], ["C", 0.6667, 0.3333, 0.4391], ["C", 0.8333, 0.6667, 0.4391], ["C", 0.8333, 0.1667, 0.4391], ["Si", 1.0, 0.5, 0.3959], ["Si", 0.1667, 0.8333, 0.3959], ["Si", 0.0, 0.0, 0.3959], ["Si", 0.1667, 0.3333, 0.3959], ["Si", 0.3333, 0.6667, 0.3959], ["Si", 0.3333, 0.1667, 0.3959], ["Si", 0.5, 0.5, 0.3959], ["Si", 0.6667, 0.8333, 0.3959], ["Si", 0.5, 1.0, 0.3959], ["Si", 0.6667, 0.3333, 0.3959], ["Si", 0.8333, 0.6667, 0.3959], ["Si", 0.8333, 0.1667, 0.3959], ["C", 0.1667, 0.6667, 0.3815], ["C", 0.3333, 0.0, 0.3815], ["C", 0.1667, 0.1667, 0.3815], ["C", 0.3333, 0.5, 0.3815], ["C", 0.5, 0.8333, 0.3815], ["C", 0.5, 0.3333, 0.3815], ["C", 0.6667, 0.6667, 0.3815], ["C", 0.8333, 0.0, 0.3815], ["C", 0.6667, 0.1667, 0.3815], ["C", 0.8333, 0.5, 0.3815], ["C", 0.0, 0.8333, 0.3815], ["C", 0.0, 0.3333, 0.3815], ["H", 0.1667, 0.6667, 0.357], ["H", 0.3333, 0.0, 0.357], ["H", 0.1667, 0.1667, 0.357], ["H", 0.3333, 0.5, 0.357], ["H", 0.5, 0.8333, 0.357], ["H", 0.5, 0.3333, 0.357], ["H", 0.6667, 0.6667, 0.357], ["H", 0.8333, 0.0, 0.357], ["H", 0.6667, 0.1667, 0.357], ["H", 0.8333, 0.5, 0.357], ["H", 0.0, 0.8333, 0.357], ["H", 0.0, 0.3333, 0.357], ["Si", 0.9994, 0.4999, 0.9984], ["Si", 0.1637, 0.8343, 0.0008], ["Si", 0.0026, 0.0026, 0.0006], ["Si", 0.1657, 0.3338, 1.0], ["Si", 0.3332, 0.6701, 0.9988], ["Si", 0.3331, 0.1677, 0.0001], ["Si", 0.504, 0.5003, 0.9992], ["Si", 0.6682, 0.834, 0.001], ["Si", 0.4998, 0.9986, 0.001], ["Si", 0.6626, 0.3281, 0.9986], ["Si", 0.8336, 0.6689, 0.9999], ["Si", 0.8328, 0.1682, 0.9998], ["C", 0.166, 0.6668, 0.0138], ["C", 0.3326, 0.9998, 0.0144], ["C", 0.1671, 0.1682, 0.0149], ["C", 0.3353, 0.5028, 0.0126], ["C", 0.4996, 0.8323, 0.0146], ["C", 0.5008, 0.3333, 0.0142], ["C", 0.6676, 0.6672, 0.0147], ["C", 0.835, 0.0021, 0.014], ["C", 0.6657, 0.166, 0.0147], ["C", 0.8308, 0.4986, 0.0126], ["C", 0.9983, 0.8342, 0.015], ["C", 0.9996, 0.3348, 0.0142], ["Si", 0.1666, 0.6663, 0.0571], ["Si", 0.3332, 0.0, 0.0575], ["Si", 0.1667, 0.1669, 0.0576], ["Si", 0.3338, 0.5007, 0.0567], ["Si", 0.4995, 0.8328, 0.0576], ["Si", 0.5004, 0.3334, 0.0572], ["Si", 0.6669, 0.6665, 0.0576], ["Si", 0.8339, 0.0007, 0.0574], ["Si", 0.6665, 0.1669, 0.0575], ["Si", 0.8326, 0.4994, 0.0567], ["Si", 0.9996, 0.8335, 0.0578], ["Si", 0.9999, 0.3337, 0.0572], ["C", 0.1667, 0.5, 0.0718], ["C", 0.3333, 0.8333, 0.0718], ["C", 0.1667, 1.0, 0.0718], ["C", 0.3333, 0.3333, 0.0718], ["C", 0.5, 0.6667, 0.0718], ["C", 0.5, 0.1667, 0.0718], ["C", 0.6667, 0.5, 0.0718], ["C", 0.8333, 0.8333, 0.0718], ["C", 0.6667, 1.0, 0.0718], ["C", 0.8333, 0.3333, 0.0718], ["C", 0.0, 0.6667, 0.0718], ["C", 0.0, 0.1667, 0.0718], ["Si", 0.1667, 0.5, 0.115], ["Si", 0.3333, 0.8333, 0.115], ["Si", 0.1667, 1.0, 0.115], ["Si", 0.3333, 0.3333, 0.115], ["Si", 0.5, 0.6667, 0.115], ["Si", 0.5, 0.1667, 0.115], ["Si", 0.6667, 0.5, 0.115], ["Si", 0.8333, 0.8333, 0.115], ["Si", 0.6667, 1.0, 0.115], ["Si", 0.8333, 0.3333, 0.115], ["Si", 0.0, 0.6667, 0.115], ["Si", 0.0, 0.1667, 0.115], ["C", 0.1667, 0.6667, 0.1294], ["C", 0.3333, 0.0, 0.1294], ["C", 0.1667, 0.1667, 0.1294], ["C", 0.3333, 0.5, 0.1294], ["C", 0.5, 0.8333, 0.1294], ["C", 0.5, 0.3333, 0.1294], ["C", 0.6667, 0.6667, 0.1294], ["C", 0.8333, 0.0, 0.1294], ["C", 0.6667, 0.1667, 0.1294], ["C", 0.8333, 0.5, 0.1294], ["C", 0.0, 0.8333, 0.1294], ["C", 0.0, 0.3333, 0.1294], ["Si", 0.1667, 0.6667, 0.1725], ["Si", 0.3333, 0.0, 0.1725], ["Si", 0.1667, 0.1667, 0.1725], ["Si", 0.3333, 0.5, 0.1725], ["Si", 0.5, 0.8333, 0.1725], ["Si", 0.5, 0.3333, 0.1725], ["Si", 0.6667, 0.6667, 0.1725], ["Si", 0.8333, 0.0, 0.1725], ["Si", 0.6667, 0.1667, 0.1725], ["Si", 0.8333, 0.5, 0.1725], ["Si", 0.0, 0.8333, 0.1725], ["Si", 0.0, 0.3333, 0.1725], ["C", 1.0, 0.5, 0.1868], ["C", 0.1667, 0.8333, 0.1868], ["C", 0.0, 0.0, 0.1868], ["C", 0.1667, 0.3333, 0.1868], ["C", 0.3333, 0.6667, 0.1868], ["C", 0.3333, 0.1667, 0.1868], ["C", 0.5, 0.5, 0.1868], ["C", 0.6667, 0.8333, 0.1868], ["C", 0.5, 1.0, 0.1868], ["C", 0.6667, 0.3333, 0.1868], ["C", 0.8333, 0.6667, 0.1868], ["C", 0.8333, 0.1667, 0.1868], ["Si", 1.0, 0.5, 0.23], ["Si", 0.1667, 0.8333, 0.23], ["Si", 0.0, 0.0, 0.23], ["Si", 0.1667, 0.3333, 0.23], ["Si", 0.3333, 0.6667, 0.23], ["Si", 0.3333, 0.1667, 0.23], ["Si", 0.5, 0.5, 0.23], ["Si", 0.6667, 0.8333, 0.23], ["Si", 0.5, 1.0, 0.23], ["Si", 0.6667, 0.3333, 0.23], ["Si", 0.8333, 0.6667, 0.23], ["Si", 0.8333, 0.1667, 0.23], ["C", 0.1667, 0.6667, 0.2444], ["C", 0.3333, 0.0, 0.2444], ["C", 0.1667, 0.1667, 0.2444], ["C", 0.3333, 0.5, 0.2444], ["C", 0.5, 0.8333, 0.2444], ["C", 0.5, 0.3333, 0.2444], ["C", 0.6667, 0.6667, 0.2444], ["C", 0.8333, 0.0, 0.2444], ["C", 0.6667, 0.1667, 0.2444], ["C", 0.8333, 0.5, 0.2444], ["C", 0.0, 0.8333, 0.2444], ["C", 0.0, 0.3333, 0.2444], ["H", 0.1667, 0.6667, 0.2689], ["H", 0.3333, 0.0, 0.2689], ["H", 0.1667, 0.1667, 0.2689], ["H", 0.3333, 0.5, 0.2689], ["H", 0.5, 0.8333, 0.2689], ["H", 0.5, 0.3333, 0.2689], ["H", 0.6667, 0.6667, 0.2689], ["H", 0.8333, 0.0, 0.2689], ["H", 0.6667, 0.1667, 0.2689], ["H", 0.8333, 0.5, 0.2689], ["H", 0.0, 0.8333, 0.2689], ["H", 0.0, 0.3333, 0.2689], ["O", 0.0307, 0.6752, 0.7985], ["O", 0.1457, 0.8279, 0.9635], ["O", 0.1437, 0.558, 0.8979], ["O", 0.9159, 0.4145, 0.8568], ["Ti", 0.8414, 0.015, 0.6827], ["Ti", 0.0621, 0.3998, 0.8728], ["O", 0.6659, 0.833, 0.9639], ["Ti", 0.9679, 0.9152, 0.7412], ["Zr", 0.7365, 0.415, 0.8689], ["O", 0.4105, 0.5955, 0.792], ["O", 0.6238, 0.3919, 0.718], ["Zr", 0.9897, 0.6916, 0.6915], ["O", 0.8075, 0.4941, 0.9108], ["O", 0.1165, 0.2974, 0.8423], ["O", 0.5268, 0.6594, 0.9115], ["O", 0.8377, 0.1681, 0.6633], ["O", 0.9924, 0.335, 0.7166], ["O", 0.0387, 0.0304, 0.9051], ["O", 0.8998, 0.5335, 0.7264], ["O", 0.6748, 0.3232, 0.6627], ["Zr", 0.5728, 0.0057, 0.7495], ["N", 0.3351, 0.1696, 0.9613], ["O", 0.6914, 0.965, 0.9009], ["Zr", 0.1609, 0.9667, 0.8749], ["O", 0.3952, 0.999, 0.7214], ["O", 0.8202, 0.7764, 0.91], ["O", 0.3235, 0.6627, 0.6626], ["N", 0.9405, 0.2377, 0.8988], ["O", 0.704, 0.1475, 0.7207], ["O", 0.6939, 0.9843, 0.7812], ["O", 0.1576, 0.4833, 0.7692], ["Ti", 0.8786, 0.0547, 0.8848], ["O", 0.2138, 0.6527, 0.7175], ["O", 0.1961, 0.5712, 0.8334], ["Ti", 0.3718, 0.3538, 0.8738], ["N", 0.9882, 0.5056, 0.6678], ["O", 0.484, 0.0955, 0.7773], ["O", 0.7669, 0.0567, 0.8484], ["O", 0.6457, 0.2081, 0.9028], ["O", 0.8375, 0.7458, 0.7186], ["Zr", 0.1549, 0.4715, 0.6881], ["Zr", 0.7927, 0.3372, 0.6993], ["Zr", 0.5755, 0.5504, 0.8029], ["O", 0.5574, 0.5832, 0.7491], ["N", 0.9992, 0.5001, 0.9589], ["Zr", 0.1018, 0.2585, 0.7432], ["O", 0.4936, 0.8639, 0.834], ["O", 0.5525, 0.4254, 0.89], ["O", 0.605, 0.2156, 0.8456], ["O", 0.0904, 0.8176, 0.7342], ["O", 0.1771, 0.8276, 0.6655], ["O", 0.3265, 0.1389, 0.9022], ["Zr", 0.3761, 0.611, 0.7467], ["O", 0.4264, 0.9233, 0.9077], ["O", 0.4838, 0.3415, 0.7972], ["Zr", 0.6561, 0.5818, 0.9258], ["O", 0.9095, 0.0432, 0.7239], ["O", 0.6538, 0.3051, 0.9604], ["Zr", 0.3715, 0.8448, 0.6916], ["O", 0.7663, 0.5899, 0.779], ["Zr", 0.4288, 0.3537, 0.6941], ["Zr", 0.4681, 0.1266, 0.9342], ["O", 0.6886, 0.862, 0.6639], ["Ti", 0.1215, 0.1281, 0.822], ["Zr", 0.9108, 0.7578, 0.82], ["Ti", 0.9705, 0.843, 0.9351], ["Zr", 0.2447, 0.777, 0.8234], ["O", 0.3332, 0.6898, 0.9602], ["O", 0.1438, 0.2554, 0.7882], ["Zr", 0.5634, 0.0282, 0.8714], ["O", 0.745, 0.5631, 0.8383], ["N", 0.2828, 0.4134, 0.7212], ["Ti", 0.2365, 0.4495, 0.8129], ["O", 0.1711, 0.3324, 0.661], ["O", 0.4017, 0.4703, 0.8393], ["O", 0.8281, 0.1782, 0.9627], ["O", 0.9861, 0.0058, 0.6631], ["O", 0.0143, 0.0054, 0.9624], ["N", 0.2882, 0.7997, 0.7751], ["O", 0.4995, 0.9926, 0.9634], ["Zr", 0.2699, 0.9818, 0.7577], ["O", 0.7074, 0.7653, 0.819], ["Zr", 0.0866, 0.6278, 0.7594], ["Zr", 0.5321, 0.8225, 0.9316], ["O", 0.499, 0.9863, 0.6616], ["Zr", 0.4375, 0.1604, 0.8171], ["Zr", 0.1897, 0.1951, 0.9347], ["O", 0.2857, 0.1836, 0.8475], ["Zr", 0.1518, 0.669, 0.9347], ["O", 0.3485, 0.9736, 0.8502], ["O", 0.0951, 0.8126, 0.9094], ["O", 0.4992, 0.8139, 0.7245], ["O", 0.1587, 0.0893, 0.74], ["O", 0.942, 0.8942, 0.7805], ["O", 0.8372, 0.6841, 0.9619], ["Ti", 0.7177, 0.5697, 0.7392], ["O", 0.0799, 0.7829, 0.8482], ["O", 0.2221, 0.0326, 0.8004], ["N", 0.9915, 0.9755, 0.845], ["O", 0.1617, 0.3239, 0.963], ["Ti", 0.6725, 0.915, 0.8193], ["N", 0.5023, 0.5039, 0.6655], ["O", 0.5267, 0.5033, 0.9624], ["Zr", 0.8419, 0.3253, 0.9327], ["O", 0.2496, 0.3541, 0.9002], ["O", 0.8487, 0.6757, 0.6618], ["O", 0.3422, 0.1835, 0.6645]]}, "structure_after_r2scan": {"lattice_angstrom": [[9.228, 5.328, 0.0], [-9.228, 5.328, 0.0], [0.0, 0.0, 43.786]], "sites_fractional": [["Si", 0.9957, 0.501, 0.6273], ["Si", 0.1697, 0.8341, 0.6264], ["Si", 0.0001, 0.0018, 0.6253], ["Si", 0.1679, 0.3319, 0.6241], ["Si", 0.3327, 0.6644, 0.6249], ["Si", 0.3359, 0.1699, 0.6271], ["Si", 0.5014, 0.5012, 0.6274], ["Si", 0.6685, 0.8355, 0.6262], ["Si", 0.5014, 0.9996, 0.6249], ["Si", 0.6659, 0.3322, 0.6257], ["Si", 0.833, 0.667, 0.6248], ["Si", 0.8336, 0.1689, 0.6249], ["C", 0.1654, 0.6663, 0.612], ["C", 0.3341, 0.0013, 0.6124], ["C", 0.1676, 0.1653, 0.6114], ["C", 0.3343, 0.5, 0.6111], ["C", 0.5005, 0.8318, 0.6116], ["C", 0.501, 0.3342, 0.6117], ["C", 0.6676, 0.6691, 0.612], ["C", 0.834, 0.0019, 0.6111], ["C", 0.6669, 0.1663, 0.6112], ["C", 0.8318, 0.4998, 0.6114], ["C", 0.0028, 0.8353, 0.6122], ["C", 0.0001, 0.3357, 0.6119], ["Si", 0.1659, 0.6662, 0.5686], ["Si", 0.3331, 0.0003, 0.5687], ["Si", 0.167, 0.1661, 0.5683], ["Si", 0.3339, 0.5001, 0.5683], ["Si", 0.5002, 0.8326, 0.5683], ["Si", 0.5001, 0.3335, 0.5688], ["Si", 0.6663, 0.6668, 0.5687], ["Si", 0.8333, 0.0002, 0.5681], ["Si", 0.6666, 0.1665, 0.5682], ["Si", 0.833, 0.4997, 0.5684], ["Si", 0.001, 0.834, 0.5685], ["Si", 0.9997, 0.3342, 0.5685], ["C", 0.1667, 0.5, 0.5541], ["C", 0.3333, 0.8333, 0.5541], ["C", 0.1667, 1.0, 0.5541], ["C", 0.3333, 0.3333, 0.5541], ["C", 0.5, 0.6667, 0.5541], ["C", 0.5, 0.1667, 0.5541], ["C", 0.6667, 0.5, 0.5541], ["C", 0.8333, 0.8333, 0.5541], ["C", 0.6667, 1.0, 0.5541], ["C", 0.8333, 0.3333, 0.5541], ["C", 0.0, 0.6667, 0.5541], ["C", 0.0, 0.1667, 0.5541], ["Si", 0.1667, 0.5, 0.5109], ["Si", 0.3333, 0.8333, 0.5109], ["Si", 0.1667, 1.0, 0.5109], ["Si", 0.3333, 0.3333, 0.5109], ["Si", 0.5, 0.6667, 0.5109], ["Si", 0.5, 0.1667, 0.5109], ["Si", 0.6667, 0.5, 0.5109], ["Si", 0.8333, 0.8333, 0.5109], ["Si", 0.6667, 1.0, 0.5109], ["Si", 0.8333, 0.3333, 0.5109], ["Si", 0.0, 0.6667, 0.5109], ["Si", 0.0, 0.1667, 0.5109], ["C", 0.1667, 0.6667, 0.4965], ["C", 0.3333, 0.0, 0.4965], ["C", 0.1667, 0.1667, 0.4965], ["C", 0.3333, 0.5, 0.4965], ["C", 0.5, 0.8333, 0.4965], ["C", 0.5, 0.3333, 0.4965], ["C", 0.6667, 0.6667, 0.4965], ["C", 0.8333, 0.0, 0.4965], ["C", 0.6667, 0.1667, 0.4965], ["C", 0.8333, 0.5, 0.4965], ["C", 0.0, 0.8333, 0.4965], ["C", 0.0, 0.3333, 0.4965], ["Si", 0.1667, 0.6667, 0.4533], ["Si", 0.3333, 0.0, 0.4533], ["Si", 0.1667, 0.1667, 0.4533], ["Si", 0.3333, 0.5, 0.4533], ["Si", 0.5, 0.8333, 0.4533], ["Si", 0.5, 0.3333, 0.4533], ["Si", 0.6667, 0.6667, 0.4533], ["Si", 0.8333, 0.0, 0.4533], ["Si", 0.6667, 0.1667, 0.4533], ["Si", 0.8333, 0.5, 0.4533], ["Si", 0.0, 0.8333, 0.4533], ["Si", 0.0, 0.3333, 0.4533], ["C", 1.0, 0.5, 0.4391], ["C", 0.1667, 0.8333, 0.4391], ["C", 0.0, 0.0, 0.4391], ["C", 0.1667, 0.3333, 0.4391], ["C", 0.3333, 0.6667, 0.4391], ["C", 0.3333, 0.1667, 0.4391], ["C", 0.5, 0.5, 0.4391], ["C", 0.6667, 0.8333, 0.4391], ["C", 0.5, 1.0, 0.4391], ["C", 0.6667, 0.3333, 0.4391], ["C", 0.8333, 0.6667, 0.4391], ["C", 0.8333, 0.1667, 0.4391], ["Si", 1.0, 0.5, 0.3959], ["Si", 0.1667, 0.8333, 0.3959], ["Si", 0.0, 0.0, 0.3959], ["Si", 0.1667, 0.3333, 0.3959], ["Si", 0.3333, 0.6667, 0.3959], ["Si", 0.3333, 0.1667, 0.3959], ["Si", 0.5, 0.5, 0.3959], ["Si", 0.6667, 0.8333, 0.3959], ["Si", 0.5, 1.0, 0.3959], ["Si", 0.6667, 0.3333, 0.3959], ["Si", 0.8333, 0.6667, 0.3959], ["Si", 0.8333, 0.1667, 0.3959], ["C", 0.1667, 0.6667, 0.3815], ["C", 0.3333, 0.0, 0.3815], ["C", 0.1667, 0.1667, 0.3815], ["C", 0.3333, 0.5, 0.3815], ["C", 0.5, 0.8333, 0.3815], ["C", 0.5, 0.3333, 0.3815], ["C", 0.6667, 0.6667, 0.3815], ["C", 0.8333, 0.0, 0.3815], ["C", 0.6667, 0.1667, 0.3815], ["C", 0.8333, 0.5, 0.3815], ["C", 0.0, 0.8333, 0.3815], ["C", 0.0, 0.3333, 0.3815], ["H", 0.1667, 0.6667, 0.357], ["H", 0.3333, 0.0, 0.357], ["H", 0.1667, 0.1667, 0.357], ["H", 0.3333, 0.5, 0.357], ["H", 0.5, 0.8333, 0.357], ["H", 0.5, 0.3333, 0.357], ["H", 0.6667, 0.6667, 0.357], ["H", 0.8333, 0.0, 0.357], ["H", 0.6667, 0.1667, 0.357], ["H", 0.8333, 0.5, 0.357], ["H", 0.0, 0.8333, 0.357], ["H", 0.0, 0.3333, 0.357], ["Si", 0.9981, 0.4982, 0.9987], ["Si", 0.163, 0.8327, 0.0008], ["Si", 0.0014, 0.0005, 0.0009], ["Si", 0.1649, 0.3317, 0.0001], ["Si", 0.3321, 0.668, 0.9992], ["Si", 0.3329, 0.167, 0.0006], ["Si", 0.5032, 0.4989, 0.9995], ["Si", 0.6666, 0.8324, 0.001], ["Si", 0.499, 0.9972, 0.0013], ["Si", 0.662, 0.327, 0.9991], ["Si", 0.832, 0.6673, 0.0001], ["Si", 0.8321, 0.1669, 0.0002], ["C", 0.1652, 0.6655, 0.0139], ["C", 0.332, 0.9984, 0.0145], ["C", 0.1661, 0.1665, 0.0151], ["C", 0.3343, 0.501, 0.0126], ["C", 0.4987, 0.831, 0.0147], ["C", 0.5004, 0.3325, 0.0145], ["C", 0.6667, 0.6663, 0.0147], ["C", 0.8339, 0.0005, 0.0139], ["C", 0.6651, 0.1646, 0.0148], ["C", 0.8301, 0.4977, 0.0128], ["C", 0.9977, 0.8326, 0.015], ["C", 0.9993, 0.3334, 0.0143], ["Si", 0.1664, 0.666, 0.0572], ["Si", 0.333, 0.9996, 0.0575], ["Si", 0.1665, 0.1665, 0.0577], ["Si", 0.3336, 0.5004, 0.0568], ["Si", 0.4993, 0.8325, 0.0576], ["Si", 0.5004, 0.3332, 0.0574], ["Si", 0.6667, 0.6663, 0.0576], ["Si", 0.8337, 0.0004, 0.0574], ["Si", 0.6663, 0.1665, 0.0576], ["Si", 0.8323, 0.4992, 0.0568], ["Si", 0.9994, 0.8331, 0.0578], ["Si", 0.9998, 0.3335, 0.0572], ["C", 0.1667, 0.5, 0.0718], ["C", 0.3333, 0.8333, 0.0718], ["C", 0.1667, 1.0, 0.0718], ["C", 0.3333, 0.3333, 0.0718], ["C", 0.5, 0.6667, 0.0718], ["C", 0.5, 0.1667, 0.0718], ["C", 0.6667, 0.5, 0.0718], ["C", 0.8333, 0.8333, 0.0718], ["C", 0.6667, 1.0, 0.0718], ["C", 0.8333, 0.3333, 0.0718], ["C", 0.0, 0.6667, 0.0718], ["C", 0.0, 0.1667, 0.0718], ["Si", 0.1667, 0.5, 0.115], ["Si", 0.3333, 0.8333, 0.115], ["Si", 0.1667, 1.0, 0.115], ["Si", 0.3333, 0.3333, 0.115], ["Si", 0.5, 0.6667, 0.115], ["Si", 0.5, 0.1667, 0.115], ["Si", 0.6667, 0.5, 0.115], ["Si", 0.8333, 0.8333, 0.115], ["Si", 0.6667, 1.0, 0.115], ["Si", 0.8333, 0.3333, 0.115], ["Si", 0.0, 0.6667, 0.115], ["Si", 0.0, 0.1667, 0.115], ["C", 0.1667, 0.6667, 0.1294], ["C", 0.3333, 0.0, 0.1294], ["C", 0.1667, 0.1667, 0.1294], ["C", 0.3333, 0.5, 0.1294], ["C", 0.5, 0.8333, 0.1294], ["C", 0.5, 0.3333, 0.1294], ["C", 0.6667, 0.6667, 0.1294], ["C", 0.8333, 0.0, 0.1294], ["C", 0.6667, 0.1667, 0.1294], ["C", 0.8333, 0.5, 0.1294], ["C", 0.0, 0.8333, 0.1294], ["C", 0.0, 0.3333, 0.1294], ["Si", 0.1667, 0.6667, 0.1725], ["Si", 0.3333, 0.0, 0.1725], ["Si", 0.1667, 0.1667, 0.1725], ["Si", 0.3333, 0.5, 0.1725], ["Si", 0.5, 0.8333, 0.1725], ["Si", 0.5, 0.3333, 0.1725], ["Si", 0.6667, 0.6667, 0.1725], ["Si", 0.8333, 0.0, 0.1725], ["Si", 0.6667, 0.1667, 0.1725], ["Si", 0.8333, 0.5, 0.1725], ["Si", 0.0, 0.8333, 0.1725], ["Si", 0.0, 0.3333, 0.1725], ["C", 1.0, 0.5, 0.1868], ["C", 0.1667, 0.8333, 0.1868], ["C", 0.0, 0.0, 0.1868], ["C", 0.1667, 0.3333, 0.1868], ["C", 0.3333, 0.6667, 0.1868], ["C", 0.3333, 0.1667, 0.1868], ["C", 0.5, 0.5, 0.1868], ["C", 0.6667, 0.8333, 0.1868], ["C", 0.5, 1.0, 0.1868], ["C", 0.6667, 0.3333, 0.1868], ["C", 0.8333, 0.6667, 0.1868], ["C", 0.8333, 0.1667, 0.1868], ["Si", 1.0, 0.5, 0.23], ["Si", 0.1667, 0.8333, 0.23], ["Si", 0.0, 0.0, 0.23], ["Si", 0.1667, 0.3333, 0.23], ["Si", 0.3333, 0.6667, 0.23], ["Si", 0.3333, 0.1667, 0.23], ["Si", 0.5, 0.5, 0.23], ["Si", 0.6667, 0.8333, 0.23], ["Si", 0.5, 1.0, 0.23], ["Si", 0.6667, 0.3333, 0.23], ["Si", 0.8333, 0.6667, 0.23], ["Si", 0.8333, 0.1667, 0.23], ["C", 0.1667, 0.6667, 0.2444], ["C", 0.3333, 0.0, 0.2444], ["C", 0.1667, 0.1667, 0.2444], ["C", 0.3333, 0.5, 0.2444], ["C", 0.5, 0.8333, 0.2444], ["C", 0.5, 0.3333, 0.2444], ["C", 0.6667, 0.6667, 0.2444], ["C", 0.8333, 0.0, 0.2444], ["C", 0.6667, 0.1667, 0.2444], ["C", 0.8333, 0.5, 0.2444], ["C", 0.0, 0.8333, 0.2444], ["C", 0.0, 0.3333, 0.2444], ["H", 0.1667, 0.6667, 0.2689], ["H", 0.3333, 0.0, 0.2689], ["H", 0.1667, 0.1667, 0.2689], ["H", 0.3333, 0.5, 0.2689], ["H", 0.5, 0.8333, 0.2689], ["H", 0.5, 0.3333, 0.2689], ["H", 0.6667, 0.6667, 0.2689], ["H", 0.8333, 0.0, 0.2689], ["H", 0.6667, 0.1667, 0.2689], ["H", 0.8333, 0.5, 0.2689], ["H", 0.0, 0.8333, 0.2689], ["H", 0.0, 0.3333, 0.2689], ["O", 0.0226, 0.6656, 0.7985], ["O", 0.1448, 0.8245, 0.9636], ["O", 0.1372, 0.5506, 0.8986], ["O", 0.9093, 0.4066, 0.8578], ["Ti", 0.8384, 0.0125, 0.6826], ["Ti", 0.0571, 0.3929, 0.8736], ["O", 0.6621, 0.8291, 0.9639], ["Ti", 0.9614, 0.9092, 0.7407], ["Zr", 0.73, 0.4083, 0.8689], ["O", 0.4063, 0.5962, 0.7914], ["O", 0.618, 0.386, 0.7183], ["Zr", 0.9879, 0.6882, 0.6911], ["O", 0.7983, 0.4885, 0.9109], ["O", 0.1221, 0.3012, 0.8433], ["O", 0.5187, 0.6502, 0.9116], ["O", 0.8343, 0.1669, 0.6635], ["O", 0.9901, 0.3318, 0.7164], ["O", 0.033, 0.0234, 0.9056], ["O", 0.8957, 0.5293, 0.7262], ["O", 0.6723, 0.3225, 0.6628], ["Zr", 0.5687, 0.0064, 0.7498], ["N", 0.3347, 0.1683, 0.9618], ["O", 0.687, 0.9587, 0.9014], ["Zr", 0.1572, 0.9625, 0.8756], ["O", 0.3906, 0.9967, 0.7219], ["O", 0.8115, 0.7714, 0.9103], ["O", 0.3222, 0.6609, 0.6629], ["N", 0.9352, 0.2295, 0.899], ["O", 0.7015, 0.1481, 0.7214], ["O", 0.6854, 0.9815, 0.7819], ["O", 0.1554, 0.4829, 0.769], ["Ti", 0.8731, 0.0465, 0.8852], ["O", 0.2116, 0.6503, 0.7174], ["O", 0.1893, 0.5692, 0.8327], ["Ti", 0.3677, 0.363, 0.8724], ["N", 0.9877, 0.5032, 0.6678], ["O", 0.4779, 0.0953, 0.7775], ["O", 0.7581, 0.0477, 0.8486], ["O", 0.6416, 0.2021, 0.9031], ["O", 0.8326, 0.7399, 0.7186], ["Zr", 0.1542, 0.4698, 0.6878], ["Zr", 0.7912, 0.3337, 0.6987], ["Zr", 0.5708, 0.5493, 0.802], ["O", 0.5547, 0.5819, 0.7494], ["N", 0.9957, 0.4979, 0.9591], ["Zr", 0.0986, 0.2562, 0.7432], ["O", 0.4856, 0.8559, 0.8346], ["O", 0.5436, 0.4173, 0.8895], ["O", 0.6011, 0.2094, 0.8456], ["O", 0.087, 0.815, 0.7338], ["O", 0.1743, 0.8253, 0.6654], ["O", 0.3168, 0.1195, 0.904], ["Zr", 0.3747, 0.6104, 0.7463], ["O", 0.4214, 0.9144, 0.9077], ["O", 0.4714, 0.3387, 0.7986], ["Zr", 0.6507, 0.5752, 0.9259], ["O", 0.9009, 0.0365, 0.7235], ["O", 0.6531, 0.3032, 0.9609], ["Zr", 0.3689, 0.8445, 0.6914], ["O", 0.7578, 0.5778, 0.7789], ["Zr", 0.4251, 0.3475, 0.6935], ["Zr", 0.4651, 0.1224, 0.9348], ["O", 0.6854, 0.8591, 0.6641], ["Ti", 0.1209, 0.1298, 0.823], ["Zr", 0.9048, 0.7494, 0.8197], ["Ti", 0.9641, 0.8383, 0.9349], ["Zr", 0.2397, 0.7748, 0.8232], ["O", 0.3301, 0.6861, 0.9605], ["O", 0.1325, 0.2532, 0.7888], ["Zr", 0.558, 0.022, 0.8716], ["O", 0.7411, 0.5589, 0.8384], ["N", 0.2806, 0.4104, 0.7214], ["Ti", 0.2316, 0.4509, 0.8121], ["O", 0.1678, 0.3292, 0.6612], ["O", 0.4007, 0.4805, 0.8388], ["O", 0.828, 0.1779, 0.963], ["O", 0.9845, 0.0049, 0.6634], ["O", 0.013, 0.0016, 0.9627], ["N", 0.2817, 0.7993, 0.7753], ["O", 0.4979, 0.9903, 0.9636], ["Zr", 0.2646, 0.9806, 0.7579], ["O", 0.7039, 0.7615, 0.8185], ["Zr", 0.082, 0.6254, 0.7591], ["Zr", 0.5276, 0.8159, 0.9316], ["O", 0.4973, 0.986, 0.662], ["Zr", 0.4331, 0.1586, 0.8176], ["Zr", 0.1873, 0.1895, 0.9353], ["O", 0.2854, 0.1846, 0.8491], ["Zr", 0.1495, 0.6659, 0.9353], ["O", 0.3441, 0.9706, 0.8503], ["O", 0.0852, 0.8035, 0.9093], ["O", 0.4959, 0.8144, 0.7248], ["O", 0.1519, 0.0861, 0.7402], ["O", 0.9364, 0.8833, 0.7798], ["O", 0.8343, 0.6815, 0.962], ["Ti", 0.7126, 0.5633, 0.7389], ["O", 0.0749, 0.7806, 0.8479], ["O", 0.2182, 0.0348, 0.8008], ["N", 0.9897, 0.9768, 0.8453], ["O", 0.1603, 0.3194, 0.9631], ["Ti", 0.6641, 0.908, 0.8196], ["N", 0.5001, 0.5001, 0.6658], ["O", 0.5249, 0.4994, 0.9627], ["Zr", 0.8379, 0.3221, 0.9334], ["O", 0.2443, 0.3469, 0.9006], ["O", 0.8473, 0.6739, 0.6619], ["O", 0.3395, 0.1785, 0.6643]]}, "definitions": "The barrier for holes is the channel's valence edge less the insulator's, and that for electrons is the insulator's conduction edge less the channel's. By our own rule, the glass's valence edge passes over one filled level for every 20 anions, which in oxides usually puts it 0.2 to 0.7 eV under the highest, and with nitrogen can put it further. Its conduction edge passes over up to as many empty levels that are spread over fewer than ten atoms.", "run_times": ["r²SCAN and HSE06 on the channel's crystal (8 atoms): 8 s on 16 vCPUs (Intel Xeon).", "melt, quench and vibrations of the glass with PET-MAD, 6 runs (99 atoms): 1,753 to 3,005 s each on 4 vCPUs (AMD EPYC).", "r²SCAN relaxation of the glass in the DFT code, 6 runs (99 atoms): 328 to 1,678 s each on 16 vCPUs (Intel Xeon).", "levels of the glass in the DFT code, once with HSE06 and twice with dielectric-dependent PBE0, 6 runs (99 atoms): 212 to 726 s each on 16 vCPUs (AMD EPYC, Intel Xeon).", "melt and quench of the insulator on the channel with PET-MAD, 10 runs (275 atoms): 1,166 to 2,054 s each on 16 vCPUs (AMD EPYC, Intel Xeon).", "r²SCAN relaxation of the stack in the DFT code, 10 runs (371 atoms): 227 to 469 s each on 16 vCPUs (AMD EPYC, Intel Xeon)."]}